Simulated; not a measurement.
{"material": "amorphous Ta₇₇Si₂₃ oxide", "nominal_atomic_percent": {"O": 70.46, "Si": 6.79, "Ta": 22.75}, "how_its_cells_were_made": "The learned potential PET-MAD-S 1.6 cooled 6 melts of about 99 atoms (starting temperature 4200 to 4400 K) at 92 to 98 K/ps, with its pressure corrected to DFT's, to 45% of their starting temperature, and then to 300 K in a few ps. VASP, in r²SCAN+rVV10 without spin, then relaxed each glass's atoms and volume at 0 K. Springs kept the hot anions from pairing. So fast a quench leaves more disorder than a real glass has, and the composition may really crystallise or unmix.", "cell": "Number 4 of 6. One cell's values scatter about the glass's.", "atoms_in_the_cell": {"O": 69, "Si": 7, "Ta": 22}, "structure": {"method": "A learned potential's quench, last relaxed in r²SCAN+rVV10 by our DFT code.", "cubic_cell_side_angstrom": 11.336, "positions_angstrom": {"O": [[6.66, 10.82, 7.72], [5.19, 8.89, 8.85], [7.31, 4.65, 5.98], [7.61, 2.0, 6.59], [4.71, 10.68, 3.52], [6.47, 1.52, 4.36], [11.18, 4.77, 0.42], [8.72, 0.12, 5.47], [9.64, 2.69, 9.93], [5.11, 5.84, 9.69], [9.22, 2.9, 4.74], [4.6, 3.26, 3.74], [5.0, 1.28, 1.83], [1.15, 5.32, 2.68], [8.25, 7.38, 6.7], [3.82, 1.84, 10.87], [6.09, 8.57, 2.82], [11.14, 7.95, 2.84], [2.43, 6.94, 4.28], [2.11, 7.67, 1.68], [3.64, 5.62, 2.29], [9.78, 0.63, 7.89], [5.83, 0.05, 10.56], [10.51, 6.1, 6.61], [10.28, 3.47, 7.18], [2.0, 9.52, 4.12], [6.11, 3.08, 10.03], [7.04, 8.65, 10.8], [2.9, 10.09, 6.5], [11.23, 10.85, 3.35], [7.88, 7.05, 4.22], [8.89, 0.96, 2.81], [10.19, 5.3, 9.1], [2.53, 10.09, 1.56], [8.36, 7.35, 1.43], [6.71, 10.0, 4.96], [2.83, 10.27, 10.3], [9.79, 5.61, 3.01], [4.79, 8.69, 0.57], [7.49, 1.64, 0.7], [3.83, 3.79, 7.57], [4.78, 0.6, 5.9], [8.43, 10.46, 9.56], [1.69, 2.12, 8.85], [11.05, 10.68, 9.76], [4.55, 8.46, 5.03], [5.62, 6.71, 7.2], [1.17, 0.84, 11.24], [10.0, 9.31, 7.81], [9.48, 3.18, 1.34], [7.14, 4.06, 3.12], [1.12, 4.75, 7.86], [11.13, 1.22, 5.52], [3.03, 7.52, 10.06], [5.97, 6.11, 1.12], [9.71, 8.84, 4.84], [8.71, 9.5, 2.65], [2.69, 1.26, 3.66], [3.06, 7.37, 7.22], [5.57, 5.89, 4.31], [3.7, 0.46, 8.36], [7.91, 5.06, 10.8], [0.07, 9.86, 0.84], [2.36, 1.41, 6.32], [9.93, 0.66, 0.48], [1.59, 3.59, 5.43], [5.41, 3.7, 1.0], [0.26, 2.76, 3.11], [0.7, 8.25, 6.17]], "Si": [[11.22, 11.19, 11.3], [10.86, 4.94, 7.67], [5.46, 9.37, 4.1], [2.32, 6.43, 2.76], [9.81, 10.6, 8.76], [8.98, 1.63, 1.32], [3.41, 0.23, 6.8]], "Ta": [[4.28, 7.27, 8.59], [4.58, 1.22, 3.61], [6.84, 6.46, 5.83], [6.75, 0.24, 6.05], [9.61, 1.85, 6.5], [10.16, 8.01, 6.47], [7.44, 3.21, 4.73], [2.55, 8.39, 5.58], [9.43, 10.75, 3.78], [6.58, 10.05, 9.56], [10.94, 4.38, 2.24], [6.08, 4.78, 10.84], [1.21, 2.03, 4.56], [9.27, 7.55, 3.08], [1.03, 9.42, 2.52], [2.2, 3.25, 7.36], [6.56, 7.9, 1.14], [9.68, 4.28, 10.61], [5.24, 4.78, 2.87], [3.04, 8.84, 0.16], [2.6, 0.86, 9.95], [5.7, 1.82, 0.12]]}}, "density": {"method": "The volume that VASP's r²SCAN+rVV10 gave after the learned potential's quench.", "known_error": "It was 4% from the measured density (root mean square) in 45 oxide glasses and dense films.", "g_per_cm3": 6.02}, "thermal_conductivity": {"method": "Calculated by the harmonic theory of Allen and Feldman, in r²SCAN+rVV10 without spin, by our plane-wave PAW DFT code. That relaxed the cell's atoms again at its volume, to 0.003 eV/Å, and found its force constants by perturbation theory, at 500 eV and Γ. They were interpolated to 4×4×4 wavevectors, with the long-ranged forces of the Born charges. A mode's diffusivity sums its couplings to the others by the heat flux, and we gave that sum's delta function a Gaussian's standard deviation of 1.2 meV, which is four spacings of the lower half of the modes. The modes have Bose–Einstein statistics, and the structure is frozen at every temperature. Anharmonicity, the long free paths of sound waves, any electrons' heat and a film's interfaces are left out.", "known_error": "It usually reads low, and it failed its check on films. For about 55 bulk oxide glasses at room temperature, it gave a median 0.8 of the measured value, and 0.65 to 1.1 for eight in ten. About a quarter of those were measured as diffusivities, which we multiplied by our own heat capacities. For 19 oxide and nitride films the median was 0.8 too, but that range was 0.5 to 1.6, and it predicted the changes between one laboratory's films no better than assuming none. In–Zn and In–Ga–Zn oxides read 0.45 to 0.75, and no oxide of Hf or Zr could be checked. Other temperatures are nearly unchecked, and the cold values can be much lower still, as Si₃N₄'s was at 100 K.", "cautions": ["Some of these results are doubtful; see the notes after them."], "at_300_k_w_per_m_k": 0.601, "along_x_y_and_z_at_300_k_w_per_m_k": [0.656, 0.553, 0.593], "by_temperature_w_per_m_k": {"100 K": 0.328, "150 K": 0.432, "200 K": 0.504, "250 K": 0.558, "300 K": 0.601, "400 K": 0.66, "500 K": 0.698, "600 K": 0.722}, "notes_on_the_results": {"cautions": ["In this cell, some interpolated modes away from Γ are imaginary, and are left out."]}}, "dielectric_response": {"method": "Perturbation theory in r²SCAN+rVV10 by our DFT code, on a shifted 2×2×2 mesh, with the ions' part from the harmonic modes at Γ. One soft mode can dominate that part in a cell.", "known_error": "These weren't themselves checked against measurements. In 356 oxide cells both constants were a median 2% above those of a method in VASP, whose static constant erred by about 25% against measured oxides. That one was 1.6 to 1.8 times too high for five of nine films with much La or Zr, and only 0.4 to 0.6 of the four highest measured constants, those of Nb₂O₅, SrTa₂O₆, LaLuO₃ and a bismuth borate.", "electronic_dielectric_constant": 3.58, "static_dielectric_constant": 13.3, "mean_born_charges_e": {"O": -2.29, "Si": 4.08, "Ta": 5.89}}, "run_times": ["r²SCAN+rVV10 relaxation, perturbation theory with a field and Allen–Feldman sums in our DFT code (98 atoms): 499 s on 16 vCPUs (AMD EPYC)."]}